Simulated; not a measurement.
{"formula": "Hf3Ga2Al4", "space_group": "C2/m", "property": "optical response and colour of a metal", "method": {"name": "r²SCAN", "program": "dft", "known_error": "In our tests on 21 metals, its reflectance near 633 nm missed the measured one by 4 percentage points in the median, but by 19 to 28 in copper, TiN and AuAl₂, and in an earlier test by 38 in VN."}, "notes": ["The spectrum is that of independent particles, without local fields or spin–orbit coupling. The free electrons' damping isn't calculated, but taken as 0.1 eV. The transitions between bands are smeared by 0.1 eV, and their lifetimes, which would smooth peaks and dips, are left out.", "A reflectance is a flat surface's at normal incidence, and the colour is that of its mirror reflection in daylight. They and ε are means over polarisations. The film is free-standing and has that mean ε, and the sunlight is AM1.5G. The sphere is far smaller than the wavelength, and a value for a range is a mean over photon energy.", "The lowest plasmon is taken as the first energy at which ε₁ rises through zero with an ε₂ under 2, or under 5 if that zero is sharp. The strongest peak of energy loss can lie far higher. Over 8 eV ε₁ often grazes zero, so the plasmon can be many eV wide, and another zero could have counted. Its energy hasn't been tested against measurement."], "values": {"unscreened_plasma_energy_of_free_electrons_eV": 2.97, "least_unscreened_plasma_energy_over_polarisations_eV": 2.69, "polarisation_of_plasmon_and_onset": "in the direction in which the crystal conducts best", "lowest_plasmon_eV": 16.38, "interband_onset_eV": null, "reflectance_percent": {"450 nm": 52, "550 nm": 54, "633 nm": 53, "650 nm": 54}, "permittivity_at_633_nm": {"ε1": 3.6, "ε2": 23}, "interband_ε2": {"0.5 eV": 62, "0.75 eV": 57, "1 eV": 45, "1.25 eV": 29, "1.5 eV": 26, "2 eV": 22, "3 eV": 19, "5 eV": 11}, "colour_CIELAB": {"L*": 78, "a*": -1, "b*": 1, "C*": 1}, "sunlight_absorbed_by_an_opaque_piece_percent": 43, "daylight_through_a_10_nm_film_percent": 20, "width_of_hyperbolic_range_eV": 0.0, "absorption_of_a_small_sphere_in_water_um2_per_um3": {"400 to 700 nm": 11, "700 to 1350 nm": 4.7}, "mean_interband_ε2_from_800_to_2500_nm": 43}, "structure": {"cell": {"a": 13.822, "b": 4.137, "c": 6.106, "beta": 114.86}, "sites": [["Hf", "2a", 0, 0, 0], ["Hf", "4i", 0.1281, 0, 0.5501], ["Ga", "4i", 0.3544, 0, 0.7549], ["Al", "4i", 0.2243, 0, 0.1109], ["Al", "4i", 0.4532, 0, 0.2557]], "relaxed_in": "r²SCAN", "starting_structure": "a calculated one from the Alexandria database"}, "ground_state": {"method": "r²SCAN", "program": "dft", "energy_above_hull_meV_per_atom": 105, "magnetic_order": "none"}, "notes_on_the_results": {"notes": ["The free electrons' plasma energy is 2.97 eV (3.3 along b, 2.9 at 24° from c and 2.7 at 49° from a). The plasmon is given for light polarised in the direction in which the crystal conducts best. That polarisation's ε₁ first rises through zero at 1.18 eV, but with an ε₂ of 23 that is too damped to count as a plasmon. The lowest zero that is sharp, or has little loss, is the plasmon at 16.38 eV.", "For light polarised in the direction in which the crystal conducts best, the ε₂ of the transitions between bands is already over 1 at 0.3 eV, the lowest energy that is looked at, so no onset is given. A clear window, in which it stays under 1 just above the plasmon, is looked for only where the plasmon lies under 5 eV.", "At 633 nm, by axis, ε is −3.3 + 29i at 10° from c, 6.4 + 21i at 15° from a and 7.6 + 18i along b. Depending on the polarisation, the reflectance runs from 48 to 61%, a contrast of 14 points by the unrounded values.", "The absorption of a small sphere of it in water has no strong, clear peak between 0.5 and 5 eV, but rises to 46 μm² per μm³ by 5 eV. The sphere's plasmon needs ε₁ near −3.5 and a small ε₂.", "From 1.75 eV to 3.97 eV, ε₁ is negative for one polarisation and positive for another, and that is the widest of several such stretches. But to count as hyperbolic it has to be larger in size than ε₂ in both, and no such range is 0.05 eV wide. Within that stretch it comes nearest at 2.28 eV, where ε is −4.3 + 22i at 3° from c and 8.3 + 18i along b."]}, "run_times": {"this_property": ["r²SCAN single point with independent-particle optics (9 atoms, 384 k-points, 121 bands, k·p interpolation between the k-points): 3.5 min on 4 vCPUs (Intel Xeon)."]}}